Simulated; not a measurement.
{"formula": "KMgP3O9", "space_group": "P-6c2", "property": "point defect", "of": {"defect": "N on O's site", "site": ["O", "6k", 0.4275, 0.2839, 0.25]}, "method": {"name": "HSE06 supercell at one k-point, with the atoms held where r²SCAN left them after a search in PBEsol, and corrected for its size", "program": "VASP 6.6.1, with our DFT code for the band gap and the permittivities, and pydefect 0.10.1 for the correction"}, "notes": ["Charges from +1 to −1 were calculated, in a supercell of 84 atoms whose images lie 9.8 Å apart. There, at one mean-value k-point, away from Γ, VASP relaxed nine defect structures with PBEsol, and then, with r²SCAN, the best at each charge that the defect held. A relaxation stops, often at its first step in the second functional, once it is predicted to gain under 4 meV more in the first or 8 meV in the second, and that gain is counted. One that runs out of steps may have up to 50 meV left. The size correction (after Kumagai and Oba) uses a static permittivity of 4.9 to 5.3 by axis. Of two sites it is on the one that is lowest at a charge of −1, by 1.84 eV in PBEsol. Its other charges were started only there, and on another site its levels may differ.", "Only the nearest neighbours are listed, so longer bonds may be left out.", "The remaining notes are on the crystal's structure and ground state.", "A real form can lie above another if it is made at high pressure or temperature. DFT can also misrank two forms, as r²SCAN puts rutile above anatase, and hcp Co above bcc.", "The gap in r²SCAN is typically 20 to 30% too narrow, by our tests."], "caution": "Some of these results are doubtful; see the notes after them.", "structure": {"cell": {"a": 6.623, "c": 9.822}, "sites": [["K", "2a", 0, 0, 0], ["Mg", "2c", "1/3", "2/3", 0], ["P", "6k", 0.4416, 0.049, 0.25], ["O", "6k", 0.4275, 0.2839, 0.25], ["O", "12l", 0.0741, 0.4115, 0.12]], "relaxed_in": "r²SCAN", "starting_structure": "a measured one from the Crystallography Open Database"}, "values": {"host_band_gap_eV": 7.01, "stable_charges": [0, -1], "further_charges_may_be_stable": true, "transition_levels": [{"charges": "0/-1", "above_valence_band_eV": 2.34, "below_conduction_band_eV": 4.68}]}, "ground_state": {"method": "r²SCAN", "program": "our DFT code", "energy_above_hull_meV_per_atom": 6, "magnetic_order": "none"}, "notes_on_the_results": {"notes": ["VASP then ran HSE06 on three of the defect's structures and on the perfect cell, with the atoms held. Those are the states that were stable in r²SCAN or might become so, and the hybrid hasn't tested any other charge. The valence-band top is the perfect cell's highest level, moved by r²SCAN's step from its k-point to the true top, and the gap of 7.0 eV is HSE06's by our DFT code.", "The study in r²SCAN has these doubts. At a charge of +1, but for the move of the valence-band top to HSE06's, holes are bound hardly more deeply than in the perfect crystal, if at all, and may lie on the host. So that charge isn't counted. Whether a charge more positive than 0 is stable isn't known, since that turns on an energy that this method can't give. The hybrid ran only on its structures, so a level beside a charge of +1 isn't settled here either.", "As the Fermi level rises through the gap, the defect's charge goes from 0 to −1. (0/−1) lies 2.34 eV above the valence-band top and 4.68 eV below the conduction-band bottom. No positive state was found to be stable in the gap.", "Counting from the valence-band top, the study from r²SCAN's energies, in the same gap, has (+1/0) at 0.27 eV; (0/−1) at 2.51 eV. Not all of that study's levels are settled.", "At a charge of −1, it has 2 P at 1.57 Å, where O had 2 P at 1.60 Å. At a charge of 0, with one unpaired electron and 60% of the atoms' spin on one N, it has 2 P at 1.63 Å, where O had 2 P at 1.60 Å.", "HSE06 often makes so wide a gap too narrow, by a few tenths of an eV or, in the widest, by over 2 eV, so levels may lie further from one edge or both than is given, and one just inside the true gap may be missed.", "The remaining notes are on the crystal's structure and ground state.", "The crystal lies 6 meV per atom above another structure of this formula, one from our own calculations in space group R3."], "on_the_method": {"known_error": "Only two deep acceptors' levels were checked, which were 0.06 and 0.13 eV deeper than measured."}}, "run_times": {"this_property": ["Our DFT code, r²SCAN single point (28 atoms, 48 k-points): 18 s on 4 vCPUs (AMD EPYC).", "Our DFT code, HSE06 single point with band energies (28 atoms, 18 k-points, bands at 1 k-point): 48 s on 16 vCPUs (AMD EPYC).", "Our DFT code, r²SCAN single point with band energies (28 atoms, 75 k-points, bands at 4 k-points): 18 s on 4 vCPUs (AMD EPYC).", "Our DFT code, r²SCAN DFPT Γ-point phonons, permittivity and Born charges with their ground state (28 atoms, 48 k-points, further k-points of its own for the field's response): 70 s on 16 vCPUs (AMD EPYC).", "pydefect, finite-size charge corrections, 11 runs: 2 to 3 s each on 4 vCPUs (AMD EPYC), summing to 26 s.", "Its runs, timed or not, include those on the perfect crystal, and the semilocal search for the defect's structures."]}}